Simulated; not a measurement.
{"title": "Selective deposition: H₂ [hydrogen] on what Ru(EtCp)(dmpd) [(2,4-dimethylpentadienyl)(ethylcyclopentadienyl)ruthenium] leaves on Cu₂O(100) with 5.6 bridging OH per nm² (a model of copper's native oxide)", "notation": "A star marks what is bound to the surface. EtCp is ethylcyclopentadienyl and dmpd is 2,4-dimethylpentadienyl. Where an atom is called the face's, it may be the fragment's.", "series": [{"series": "Selective deposition: H₂ [hydrogen] on what Ru(EtCp)(dmpd) [(2,4-dimethylpentadienyl)(ethylcyclopentadienyl)ruthenium] leaves on each surface", "what_changes": "the surface"}, {"series": "Selective deposition: H₂ [hydrogen] on what each precursor leaves on Cu₂O(100) with 5.6 bridging OH per nm² (a model of copper's native oxide)", "what_changes": "the precursor"}, {"series": "Selective deposition: each co-reactant on what Ru(EtCp)(dmpd) [(2,4-dimethylpentadienyl)(ethylcyclopentadienyl)ruthenium] leaves on Cu₂O(100) with 5.6 bridging OH per nm² (a model of copper's native oxide)", "what_changes": "the co-reactant"}], "method": {"slab": "The slab was cut from the bulk crystal, with 4 planes of Cu, and an H on each outer O of both sides, so that every Cu is Cu(I) with two bonds. The whole slab was relaxed, and its lower half then held. Three anneals of 1.5 ps from 550 K in r²SCAN+rVV10 found no lower form. It carries the product of the fastest first reaction that was found, O–H* + Ru(EtCp)(dmpd) → O–Ru(EtCp)* + Hdmpd. For this record DFT relaxed all but the 56 held atoms of the slab's 136 (Cu₆₄RuC₇H₂₄O₄₀), in a periodic cell of 11.96 by 11.96 Å at 90° (1.43 nm²) that is 30 Å high.", "dft": "Plane-wave PAW DFT, with a cutoff of 540 eV (around which the plane waves fade out), the Γ point alone, Gaussian smearing of 0.01 eV and a dipole correction. Each gas is one molecule in a box, at the same cutoff. Structures were converged on r²SCAN+rVV10's own forces, to 0.03 eV/Å unless a doubt says otherwise, by our optimiser, in which a learned potential only chooses the next point. Each energy is then a single point with a search for lower electronic states, magnetic ones included. The values in HSE06-D3(BJ), optB88-vdW and rev-vdW-DF2 are such single points on r²SCAN+rVV10's structures, and not those methods' own minima or saddles. ωB97M-V was run only where r²SCAN+rVV10 gives the slab a gap of over 1.2 eV in all the states concerned.", "search_for_poses": "The bound state is the lowest unreacted one that the searches for reactions met, so only places near the reacting sites were tried.", "search_for_reactions": "The sorts of reaction were chosen by rule, from the molecule's groups and the face's sites. Each was searched with the potential PET-MAD (PET-MAD-S 1.6, learned from r²SCAN without spin), with D3(BJ) added, from many docked starts at a few sites of each kind, by climbing from half-made bonds and by driving them. A second search with a learned potential proposed further paths. DFT followed the likeliest paths of the likeliest sorts, going by their tops and by how firmly their products are held. A product is its own path's, and a lower one may lie at another site. A saddle has a negative curvature in DFT, and was followed down on both sides. No barrier was searched for between the gas, the bound state and a path's own start. A lower path, or another reaction altogether, may exist.", "warnings": "The optimiser's points go through the program's interface for dynamics, which can warn of a trajectory's energy whenever the search jumps to an unrelated structure. A real change of electronic state at a given structure shows against its single point, and is then listed as a doubt.", "states": "All of these are r²SCAN+rVV10's, unless a key names another method. An atom's number is its place in the cell, and a bonded neighbour is any atom within about 1.3 times the sum of the covalent radii, which at a saddle can be a mere contact. Energies count from the surface before the step, with any arriving gas far away. An imaginary wavenumber is from DFT's curvature along a direction that the optimiser's model gave, so its size is a lower limit. Atoms' moments are Hirshfeld's. A slab's gap and edges are those of the whole thin slab at its k-points, surface states and underside included, so they aren't the material's own. Where a molecule has no bound empty level, its LUMO is a state of its box. The dipole is the whole cell's, and is positive where its positive end is on top. Lists of vibrations hold the other atoms still, and so can give a smaller imaginary one. Positions are those of the molecule and the atoms that hold it, with the vacuum along +z."}, "known_errors": ["This method's transition states missed our check against measurements: r²SCAN+rVV10 put 18 of 19, mostly of small molecules on silicon and metals, lower against the gas than experiments do, and was off by 0.38 eV on average (76% of their mean size, or 3.7 decades in a rate at 250 °C), and rev-vdW-DF2 by 0.30 eV (59%). A second check judged r²SCAN+rVV10's mean errors by pass marks that we fixed beforehand. Its measurements are mostly of small molecules, and its desorptions mostly of weakly bound ones, near 200 K. The 55 free-energy barriers to desorption from metals were 22% off, mostly too high, which passes, but is no better than guessing one value for all (rev-vdW-DF2 was 30% off, mostly too low, and misses). Without Au and Ag r²SCAN+rVV10's error is 32%, which would miss. The 31 on bare oxides and graphite were 18% off, which passes (rev-vdW-DF2 was 29% off, and misses). The 20 prefactors of desorption were 1.5 decades off, mostly too high, which only just passes, but is no better than guessing one value for all. The 16 free-energy barriers to a first reaction on metals were 26% off, mostly too low, which misses (rev-vdW-DF2 was 26% off, mostly too low, and misses). The 14 free-energy barriers to a layer's decomposition on metals were 51% off, mostly too high, which misses, and is no better than guessing one value for all (rev-vdW-DF2 was 50% off, and misses). The worst was four times too high, in a perfect layer that left its fragments no free site, and 3 more layers gave no value. The 10 chances that a precursor reacts at a collision were 4.2 decades off, too high in 8, which misses, and is no better than guessing one value for all (rev-vdW-DF2 was 4.0 decades off, too high in 8, and misses). About half of those references are our estimates from the dose that saturates a face, whereas the calculation is for its best site. The 12 chances that H₂ or CH₄ reacts at a collision with a metal were 1.6 decades off, too high in 12, which passes (rev-vdW-DF2 was 1.0 decades off, too high in 10, and passes). The 43 full layers' densities were 27% off, which misses. On metals the outcome was right for 42 of 43 molecules that react on heating, and 18 of 27 that leave whole, which misses. Another 5 of its slowest cases hadn't ended. No rate was checked for a precursor of Mo, Ru or Hf, on a native oxide, or for any precursor on a layer.", "In r²SCAN+rVV10, 39 bound states moved by 0.02 eV on average (1% of the binding), and by 0.2 eV at most. The tops of 34 fastest reactions moved by 0.11 eV (11% of the barrier): four were lower by 0.1 to 0.5 eV, and three were higher, the worst by 0.8 and 1.2 eV. Once a slower reaction's top fell by 0.5 eV, which made it the fastest. Both searches share their potentials and their rules for sites, so they can miss the same path.", "Outside the rates, energies are electronic ones, extrapolated to no smearing, with no zero-point, thermal or entropy terms and no spin–orbit coupling. They hold for this slab and coverage, and the slab's size wasn't varied for this case.", "The face is one ideal slab, without steps, defects or impurities other than any that its description names, and it carries one such molecule in each cell.", "These are calculated steps on ideal slabs, and no forecast of whether or where a film grows, even where the methods agree. A rule that we built on such steps called 22 of 50 published cases of selective deposition rightly (44%), where always saying “no selectivity” gets 25."], "doubts": ["A real native oxide is disordered, can have Cu(II) at its top, and has the metal beneath it. This slab has none of those, and no Cu that lacks a bond.", "The fragment is taken as given. By r²SCAN+rVV10 at 250 °C and 10 Pa it forms at 10^-2.3 s⁻¹ for each site. That first reaction has doubts of its own."], "binding": {"value": {"quantity": "adsorption energy, which is negative where it binds. With its sign turned it's the barrier to desorption, if none lies in the way of adsorption", "eV": {"r²SCAN+rVV10": -0.09, "HSE06-D3(BJ)": -0.12, "optB88-vdW": -0.11, "rev-vdW-DF2": -0.08}, "agreement": "The slab's 4 methods with dispersion agree on the sign, and span 0.04 eV, about a value near zero."}, "held_by": "no bond or hydrogen bond, going by distances", "shortest_distances_Å": {"its H to the face's O": 2.53}, "states": {"the surface alone": {"bonded_neighbours_Å": {"Cu96": "O75 1.83, O104 1.85, Cu88 2.75", "O99": "H115 0.97, Cu83 1.85, Cu91 1.85"}, "bader_charges_e": {"Cu96": 0.58, "O99": -1.16}, "gap_eV": {"r²SCAN+rVV10": 1.13, "HSE06-D3(BJ)": 2.33}, "band_edges_from_the_vacuum_eV": {"r²SCAN+rVV10": {"highest_filled": -4.0, "lowest_empty": -2.87}, "HSE06-D3(BJ)": {"highest_filled": -4.67, "lowest_empty": -2.34}}, "dipole_e_Å": 0.11}, "the free molecule": {"bonded_neighbours_Å": {"H137": "H138 0.74", "H138": "H137 0.74"}, "bader_charges_e": {"H137": 0.0, "H138": 0.0}, "homo_lumo_gap_eV": {"r²SCAN+rVV10": 10.91, "HSE06-D3(BJ)": 11.49}}, "the bound molecule": {"bonded_neighbours_Å": {"Cu96": "O75 1.83, O104 1.85, Cu88 2.77", "O99": "H115 0.97, Cu83 1.85, Cu91 1.85", "H137": "H138 0.75", "H138": "H137 0.75"}, "bader_charges_e": {"Cu96": 0.59, "O99": -1.16, "H137": -0.04, "H138": 0.03, "sum over the atoms from the gas": -0.01}, "gap_eV": {"r²SCAN+rVV10": 1.13, "HSE06-D3(BJ)": 2.34}, "dipole_e_Å": 0.11}}, "vibrations": {"method": "r²SCAN+rVV10, harmonic, with imaginary wavenumbers written as negative", "moving_atoms": "H2", "zero_point_energy_less_the_reactants_eV": 0.06, "wavenumbers_per_cm": [4335, 355, 293, 174, 150, 91]}, "positions_Å": "O75 -0.02 12.02 12.93; Cu83 3.01 13.36 13.90; Cu88 0.00 16.34 13.90; Cu91 2.99 10.52 13.89; Cu96 -0.01 13.58 13.90; O99 2.98 11.94 15.07; O104 -0.04 14.96 15.13; H115 3.80 11.94 15.59; H137 0.67 12.77 17.22; H138 1.11 12.46 16.70"}, "notes_on_the_binding": ["HSE06-D3(BJ)'s values are less sure, since the program warned of the bound molecule (unconfirmed state)."], "reactions": [{"sort": "scission of its H–H bond across the fragment's bond to the face", "equation": "Ru(EtCp)* + H₂ → RuH(EtCp)* + H*, with that H on an atom that held the fragment", "reacting_bonds": {"where_the_path's_search_began": "with its hydrogen going to an O atom bonded to two Cu and one Ru", "bonds_to_form": ["H138–O102", "Ru120–H137"], "bonds_to_break": ["H137–H138"], "bonds_free_to_break_or_stay": ["Ru120–O102"]}, "outcome": "One saddle was found on the path. The product has a lower form, which a learned potential found and DFT relaxed, and the way to it wasn't calculated. The reaction energy is that form's.", "values": [{"quantity": "barrier, from the bound molecule to the highest saddle", "eV": {"r²SCAN+rVV10": 0.96, "HSE06-D3(BJ)": 0.86, "optB88-vdW": 1.04, "rev-vdW-DF2": 1.0}, "agreement": "The slab's 4 methods with dispersion span 0.18 eV, or 19% of r²SCAN+rVV10's value."}, {"quantity": "energy of the highest saddle, from the reactants apart", "eV": {"r²SCAN+rVV10": 0.87, "HSE06-D3(BJ)": 0.74, "optB88-vdW": 0.93, "rev-vdW-DF2": 0.91}, "agreement": "The slab's 4 methods with dispersion agree on the sign, and span 0.19 eV, or 22% of r²SCAN+rVV10's value."}, {"quantity": "reaction energy with all the products on the surface, from the reactants apart", "eV": {"r²SCAN+rVV10": -0.19, "HSE06-D3(BJ)": -0.32, "optB88-vdW": -0.04, "rev-vdW-DF2": -0.05}, "agreement": "The slab's 4 methods with dispersion agree on the sign, and span 0.28 eV, or 147% of r²SCAN+rVV10's value."}], "notes": ["HSE06-D3(BJ)'s values are less sure, since the program warned of the adsorbed complex and the settled product (unconfirmed state)."], "states": [{"state": "the path's start", "is": "a minimum", "energy_eV": 0.2, "lengths_Å": {"H138–O102": 2.69, "Ru120–H137": 1.71, "H137–H138": 0.9, "Ru120–O102": 2.0}, "other_bonds_since_the_reactants": "Ru120–H138 formed, and Cu85–Ru120 and Cu95–Ru120 parted"}, {"state": "the saddle", "is": "a saddle", "energy_eV": 0.87, "lengths_Å": {"H138–O102": 1.57, "Ru120–H137": 1.79, "H137–H138": 0.89, "Ru120–O102": 2.54}, "angles_deg": {"H137–H138–O102": 168, "Ru120–O102–H138": 46, "H138–H137–Ru120": 79, "O102–Ru120–H137": 66}, "imaginary_wavenumber_per_cm": 403, "bonded_neighbours_Å": {"O102": "Cu86 1.78, Cu94 1.80", "Ru120": "H137 1.79, H138 1.85, C126 2.11, C127 2.12, C125 2.12, C122 2.14, C121 2.16, O99 2.28, Cu86 2.70", "H137": "H138 0.89, Ru120 1.79", "H138": "H137 0.89, Ru120 1.85"}, "bader_charges_e": {"O102": -1.06, "Ru120": 0.72, "H137": -0.2, "H138": 0.21, "sum over the atoms from the gas": 0.01}, "gap_eV": {"r²SCAN+rVV10": 1.14, "HSE06-D3(BJ)": 2.34}, "dipole_e_Å": 0.23, "other_bonds_since_the_reactants": "O99–Ru120 formed, and Cu85–Ru120 and Cu95–Ru120 parted"}, {"state": "the path's end", "is": "a minimum", "energy_eV": 0.05, "lengths_Å": {"H138–O102": 0.97, "Ru120–H137": 1.69, "H137–H138": 2.05, "Ru120–O102": 3.39}, "bonded_neighbours_Å": {"O102": "H138 0.97, Cu94 1.83, Cu86 1.88", "Ru120": "H137 1.69, C125 2.10, C126 2.12, C127 2.16, C122 2.18, C121 2.22, O99 2.21, Cu86 2.70, Cu96 2.89", "H137": "Ru120 1.69, Cu91 1.82", "H138": "O102 0.97"}, "bader_charges_e": {"O102": -1.16, "Ru120": 0.54, "H137": -0.34, "H138": 0.57, "sum over the atoms from the gas": 0.24}, "gap_eV": {"r²SCAN+rVV10": 0.98, "HSE06-D3(BJ)": 2.07}, "dipole_e_Å": 0.17, "other_bonds_since_the_reactants": "Cu91–H137, Cu96–Ru120 and O99–Ru120 formed, and Cu85–Ru120 and Cu95–Ru120 parted"}, {"state": "the settled product", "bonded_neighbours_Å": {"O102": "H138 0.97, Cu94 1.85, Cu86 1.89", "Ru120": "H137 1.73, C125 2.10, C126 2.11, C127 2.18, C121 2.21, C122 2.21, O99 2.13, Cu86 2.85, Cu96 2.97", "H137": "Cu91 1.56, Ru120 1.73", "H138": "O102 0.97"}, "bader_charges_e": {"O102": -1.16, "Ru120": 0.62, "H137": -0.27, "H138": 0.57}, "gap_eV": {"r²SCAN+rVV10": 1.1, "HSE06-D3(BJ)": 2.21}, "dipole_e_Å": 0.18}], "vibrations_at_its_top": {"method": "r²SCAN+rVV10, harmonic, with imaginary wavenumbers written as negative", "moving_atoms": "H2O", "zero_point_energy_less_the_reactants_eV": 0.1, "wavenumbers_per_cm": [2390, 1646, 979, 773, 583, 561, 473, 160, -386]}, "positions_Å": {"the saddle": "Cu86 0.12 10.44 14.00; Cu94 0.16 7.72 13.90; O102 0.22 9.05 15.11; Ru120 1.28 10.99 16.37; H137 2.29 9.51 16.35; H138 1.58 9.24 15.88", "the settled product": "Cu86 -0.25 10.41 14.05; Cu91 2.18 9.73 14.37; Cu94 -0.30 7.58 13.93; O102 -0.74 8.93 15.12; Ru120 1.43 11.58 16.03; H137 2.00 9.96 15.90; H138 -0.08 8.96 15.83"}}, {"sort": "transfer of its hydrogen to the fragment's EtCp", "equation": "Ru(EtCp)* + H₂ → RuH* + EtCpH", "reacting_bonds": {"where_the_path's_search_began": "at the grafted Ru, with the molecule's hydrogen going straight to the EtCp", "bonds_to_form": ["H138–C125", "Ru120–H137"], "bonds_to_break": ["H137–H138"], "bonds_free_to_break_or_stay": ["Ru120–C121", "Ru120–C122", "Ru120–C125", "Ru120–C126", "Ru120–C127"]}, "outcome": "Three saddles were found on the path.", "doubts": ["Some of these results are doubtful; see the notes after them."], "values": [{"quantity": "barrier, from the bound molecule to the highest saddle", "eV": {"r²SCAN+rVV10": 0.98, "HSE06-D3(BJ)": 1.33, "optB88-vdW": 1.13, "rev-vdW-DF2": 1.07}, "agreement": "The slab's 4 methods with dispersion span 0.35 eV, or 36% of r²SCAN+rVV10's value."}, {"quantity": "energy of the highest saddle, from the reactants apart", "eV": {"r²SCAN+rVV10": 0.89, "HSE06-D3(BJ)": 1.21, "optB88-vdW": 1.03, "rev-vdW-DF2": 0.98}, "agreement": "The slab's 4 methods with dispersion agree on the sign, and span 0.32 eV, or 36% of r²SCAN+rVV10's value."}, {"quantity": "largest rise to a saddle on the path itself, between the two states that give it in r²SCAN+rVV10", "definition": "The energy of saddle 3 less that of intermediate 3. It's the path's largest rise from a minimum to a later saddle.", "eV": {"r²SCAN+rVV10": 1.08, "HSE06-D3(BJ)": 1.14, "optB88-vdW": 1.06, "rev-vdW-DF2": 1.04}, "agreement": "The slab's 4 methods with dispersion span 0.10 eV, or 9% of r²SCAN+rVV10's value."}, {"quantity": "reaction energy with all the products on the surface, from the reactants apart", "eV": {"r²SCAN+rVV10": 0.01, "HSE06-D3(BJ)": 0.18, "optB88-vdW": 0.04, "rev-vdW-DF2": 0.03}, "agreement": "The slab's 4 methods with dispersion agree on the sign, and span 0.17 eV."}, {"quantity": "reaction energy with the by-product in the gas, from the reactants apart", "eV": {"r²SCAN+rVV10": 2.55, "HSE06-D3(BJ)": 2.9, "optB88-vdW": 2.76, "rev-vdW-DF2": 2.68}, "agreement": "The slab's 4 methods with dispersion agree on the sign, and span 0.35 eV, or 14% of r²SCAN+rVV10's value."}, {"quantity": "desorption energy of the by-product, which includes the surface's relaxation afterwards, with no barrier searched for", "eV": {"r²SCAN+rVV10": 2.53, "HSE06-D3(BJ)": 2.72, "optB88-vdW": 2.72, "rev-vdW-DF2": 2.65}, "agreement": "The slab's 4 methods with dispersion agree on the sign, and span 0.19 eV, or 8% of r²SCAN+rVV10's value."}], "notes": ["Where two minima follow each other on the path, the saddle between them wasn't located. They can differ in conformation or in bonding.", "HSE06-D3(BJ)'s values are less sure, since the program warned of saddle 1 and saddle 2 (unconfirmed state)."], "states": [{"state": "saddle 3", "is": "a saddle", "energy_eV": 0.89, "lengths_Å": {"H138–C125": 1.18, "Ru120–H137": 1.67, "H137–H138": 2.44, "Ru120–C121": 2.27, "Ru120–C122": 2.21, "Ru120–C125": 2.23, "Ru120–C126": 2.15, "Ru120–C127": 2.19}, "angles_deg": {"H137–H138–C125": 119, "Ru120–C125–H138": 62, "H138–H137–Ru120": 54, "C121–Ru120–H137": 163, "C122–Ru120–H137": 145, "C125–Ru120–H137": 109, "C126–Ru120–H137": 101, "C127–Ru120–H137": 126}, "imaginary_wavenumber_per_cm": 395, "bonded_neighbours_Å": {"Ru120": "H137 1.67, H138 1.98, O102 2.06, C126 2.15, C127 2.19, C122 2.21, C125 2.23, C121 2.27, Cu95 2.74", "C121": "H128 1.08, C122 1.40, C127 1.44, Ru120 2.27", "C122": "C121 1.40, C123 1.49, C125 1.51, Ru120 2.21", "C125": "H134 1.10, H138 1.18, C126 1.50, C122 1.51, Ru120 2.23", "C126": "H135 1.08, C127 1.41, C125 1.50, Ru120 2.15", "C127": "H136 1.08, C126 1.41, C121 1.44, Ru120 2.19", "H137": "Ru120 1.67, Cu85 1.76", "H138": "C125 1.18, Ru120 1.98"}, "bader_charges_e": {"Ru120": 0.65, "C121": -0.1, "C122": -0.09, "C125": -0.06, "C126": -0.13, "C127": -0.09, "H137": -0.29, "H138": 0.0}, "moments_muB": {"cell": 0.0, "Ru120": 0.31, "Cu85": -0.14}, "gap_eV": {"r²SCAN+rVV10": 0.42, "HSE06-D3(BJ)": 1.1}, "dipole_e_Å": 0.33, "other_bonds_since_the_reactants": "Cu85–H137 formed"}, {"state": "the path's end", "is": "a minimum", "energy_eV": 0.01, "lengths_Å": {"H138–C125": 1.1, "Ru120–H137": 1.62, "H137–H138": 3.78, "Ru120–C121": 2.12, "Ru120–C122": 2.23, "Ru120–C125": 2.71, "Ru120–C126": 2.17, "Ru120–C127": 2.1}, "bonded_neighbours_Å": {"Ru120": "H137 1.62, O102 1.95, C127 2.10, C121 2.12, C126 2.17, C122 2.23, Cu85 2.80, Cu95 2.81", "C121": "H128 1.08, C122 1.43, C127 1.44, Ru120 2.12", "C122": "C121 1.43, C123 1.49, C125 1.51, Ru120 2.23", "C125": "H138 1.10, H134 1.11, C126 1.51, C122 1.51", "C126": "H135 1.08, C127 1.43, C125 1.51, Ru120 2.17", "C127": "H136 1.08, C126 1.43, C121 1.44, Ru120 2.10", "H137": "Ru120 1.62", "H138": "C125 1.10"}, "bader_charges_e": {"Ru120": 0.62, "C121": -0.11, "C122": -0.08, "C125": 0.07, "C126": -0.1, "C127": -0.11, "H137": -0.24, "H138": -0.02}, "gap_eV": {"r²SCAN+rVV10": 1.0, "HSE06-D3(BJ)": 1.95}, "dipole_e_Å": 0.09}, {"state": "the surface after the step", "is": "a minimum", "lengths_Å": {"Ru120–H137": 1.61}, "bonded_neighbours_Å": {"Ru120": "H137 1.61, O102 1.91, O78 2.09", "H137": "Ru120 1.61"}, "bader_charges_e": {"Ru120": 0.41, "H137": -0.23}, "moments_muB": {"cell": 2.0, "Ru120": 1.28, "O102": 0.13}, "gap_eV": {"r²SCAN+rVV10": 0.72, "HSE06-D3(BJ)": 1.67}, "band_edges_from_the_vacuum_eV": {"r²SCAN+rVV10": {"highest_filled": -4.14, "lowest_empty": -3.42}, "HSE06-D3(BJ)": {"highest_filled": -4.64, "lowest_empty": -2.98}}, "dipole_e_Å": -0.3, "other_bonds_since_the_reactants": "O78–Ru120 formed"}], "notes_on_the_results": {"doubts": ["The total spin changes between the path's end and the products apart. The crossing between the spin states wasn't calculated, and may lie higher or slow the step."]}}], "rates": {"about": "Rates are by transition-state theory, from each named method's energies on r²SCAN+rVV10's structures, with a value for each temperature. The spread is the range of the methods' logarithms. rev-vdW-DF2 and optB88-vdW are close kin, so their agreement shows little. Gases are ideal, with their translation, rigid rotation, symmetry number and spin. Calculated vibrations are r²SCAN+rVV10's harmonic ones, of the whole molecule and of the surface's light atoms that it engages. A small imaginary one counts as real, and any under 50 cm⁻¹ is raised to that. Every site is taken to cover 0.2 nm², to match the calculated one, to ignore its neighbours and to trap each molecule that strikes it while it's empty. Desorption follows from that by detailed balance. “At once” marks a constant over kT/h, about 10¹³ s⁻¹, where this theory fails and no spread is given. A reaction's rate is how fast an unreacted site is converted for good, if that were its only reaction. A product can fall back until its by-product leaves, or until a further step uses it up, which is assumed to take a second. Only the time that a site spends unreacted is counted, so a rate can exceed that step's. The rate includes the wait for a molecule, so it can't exceed the collisions, and methods that all reach that limit may still differ on the barrier. Tunnelling, other conformers and a weakly bound molecule's free gliding are left out, so the spread isn't the whole error. These are single steps on an ideal face, and not rates of growth.", "celsius": [150, 250, 350, 450], "gas_pressure_Pa": 10, "log10_collisions_with_a_site_per_second": [5.3, 5.2, 5.2, 5.1], "the_whole_molecule": {"vibrations": "calculated", "entropy_of_adsorption_J_per_mol_K_at_250_C_and_1_bar": -77, "desorption": {"log10_rate_constant_per_second": {"r²SCAN+rVV10": ["at once", "at once", 13.0, 13.0], "rev-vdW-DF2": ["at once", "at once", 13.1, 13.1], "optB88-vdW": [12.8, 12.9, 12.9, 12.9], "HSE06-D3(BJ)": [12.7, 12.8, 12.8, 12.8], "spread": [null, null, 0.3, 0.3]}}, "log10_share_of_sites_taken_if_it_did_not_react": {"r²SCAN+rVV10": [-7.8, -7.8, -7.9, -7.9], "rev-vdW-DF2": [-7.9, -7.9, -7.9, -7.9], "optB88-vdW": [-7.6, -7.7, -7.7, -7.8], "HSE06-D3(BJ)": [-7.4, -7.6, -7.6, -7.7], "spread": [0.5, 0.3, 0.3, 0.2]}}, "reactions": [{"equation": "Ru(EtCp)* + H₂ → RuH(EtCp)* + H*, with that H on an atom that held the fragment", "note": "By r²SCAN+rVV10 at 150 °C its product mostly falls back, so its rate rests on the assumed further step, and would be higher if that is quicker.", "vibrations": "calculated", "over_its_transition_state_from_the_bound_molecule": {"log10_prefactor_per_second_at_250_C": 10.9, "arrhenius_activation_energy_eV_at_250_C": {"r²SCAN+rVV10": 0.94, "rev-vdW-DF2": 0.97, "optB88-vdW": 1.01, "HSE06-D3(BJ)": 0.83}, "log10_rate_constant_per_second": {"r²SCAN+rVV10": [-0.2, 1.9, 3.3, 4.4], "rev-vdW-DF2": [-0.6, 1.6, 3.1, 4.1], "optB88-vdW": [-1.2, 1.1, 2.7, 3.8], "HSE06-D3(BJ)": [1.0, 2.9, 4.2, 5.1], "spread": [2.2, 1.8, 1.5, 1.3]}}, "log10_reverse_rate_constant_per_second": {"r²SCAN+rVV10": [1.8, 3.9, 5.4, 6.5], "rev-vdW-DF2": [3.0, 4.9, 6.2, 7.2], "optB88-vdW": [2.9, 4.8, 6.2, 7.2], "HSE06-D3(BJ)": [1.8, 4.0, 5.5, 6.5], "spread": [1.2, 1.0, 0.8, 0.7]}, "log10_rate_of_first_reaching_its_product_per_site_per_second": {"r²SCAN+rVV10": [-8.0, -5.9, -4.5, -3.5], "rev-vdW-DF2": [-8.5, -6.3, -4.9, -3.8], "optB88-vdW": [-8.8, -6.5, -5.0, -3.9], "HSE06-D3(BJ)": [-6.5, -4.7, -3.5, -2.6], "spread": [2.3, 1.8, 1.5, 1.3]}, "log10_rate_per_site_per_second_if_it_were_the_only_reaction": {"r²SCAN+rVV10": [-9.8, -9.9, -9.9, -10.0], "rev-vdW-DF2": [-11.5, -11.2, -11.1, -11.0], "optB88-vdW": [-11.6, -11.4, -11.2, -11.1], "HSE06-D3(BJ)": [-8.3, -8.7, -8.9, -9.1], "spread": [3.3, 2.7, 2.3, 2.0]}}, {"equation": "Ru(EtCp)* + H₂ → RuH* + EtCpH", "note": "By r²SCAN+rVV10 at 150 °C its product mostly falls back, so its rate rests on the assumed further step, and would be higher if that is quicker.", "vibrations": "calculated", "over_its_transition_state_from_the_bound_molecule": {"log10_prefactor_per_second_at_250_C": 10.4, "arrhenius_activation_energy_eV_at_250_C": {"r²SCAN+rVV10": 0.96, "rev-vdW-DF2": 1.05, "optB88-vdW": 1.12, "HSE06-D3(BJ)": 1.32}, "log10_rate_constant_per_second": {"r²SCAN+rVV10": [-1.1, 1.1, 2.6, 3.7], "rev-vdW-DF2": [-2.1, 0.3, 1.9, 3.1], "optB88-vdW": [-2.9, -0.4, 1.4, 2.6], "HSE06-D3(BJ)": [-5.3, -2.3, -0.3, 1.2], "spread": [4.2, 3.4, 2.9, 2.5]}}, "log10_reverse_rate_constant_per_second": {"r²SCAN+rVV10": [3.4, 5.3, 6.5, 7.4], "rev-vdW-DF2": [2.5, 4.5, 5.9, 6.9], "optB88-vdW": [2.1, 4.2, 5.6, 6.7], "HSE06-D3(BJ)": [1.5, 3.7, 5.2, 6.3], "spread": [1.9, 1.6, 1.3, 1.1]}, "desorption_of_its_by_product": {"log10_prefactor_per_second_at_250_C": 19.8, "arrhenius_activation_energy_eV_at_250_C": {"r²SCAN+rVV10": 2.42, "rev-vdW-DF2": 2.54, "optB88-vdW": 2.61, "HSE06-D3(BJ)": 2.6}, "log10_rate_constant_per_second": {"r²SCAN+rVV10": [-9.0, -3.5, 0.2, 2.9], "rev-vdW-DF2": [-10.4, -4.6, -0.7, 2.1], "optB88-vdW": [-11.3, -5.3, -1.3, 1.6], "HSE06-D3(BJ)": [-11.2, -5.2, -1.2, 1.6], "spread": [2.3, 1.8, 1.5, 1.3]}}, "log10_rate_of_first_reaching_its_product_per_site_per_second": {"r²SCAN+rVV10": [-8.9, -6.7, -5.3, -4.2], "rev-vdW-DF2": [-10.0, -7.6, -6.0, -4.9], "optB88-vdW": [-10.5, -8.0, -6.4, -5.2], "HSE06-D3(BJ)": [-12.7, -9.8, -7.9, -6.5], "spread": [3.8, 3.1, 2.6, 2.3]}, "log10_rate_per_site_per_second_if_it_were_the_only_reaction": {"r²SCAN+rVV10": [-12.3, -12.0, -11.3, -8.7], "rev-vdW-DF2": [-12.5, -12.1, -11.8, -9.7], "optB88-vdW": [-12.6, -12.2, -12.0, -10.2], "HSE06-D3(BJ)": [-14.3, -13.6, -13.1, -11.2], "spread": [2.0, 1.6, 1.8, 2.5]}}]}, "run_times": ["r²SCAN+rVV10 relaxation, with the learned potential PET-MAD choosing the steps, 10 runs (121 to 138 atoms): 98 to 1,097 s each on 16 vCPUs (AMD EPYC, Intel Xeon).", "r²SCAN+rVV10 single point, with a search for lower electronic states, 29 runs (121 to 138 atoms): 204 to 1,302 s each on 16 vCPUs (AMD EPYC, Intel Xeon).", "r²SCAN+rVV10 relaxation of a molecule in the DFT code, with the learned potential PET-MAD choosing the steps, 2 runs (2 to 17 atoms): 13 to 40 s each on 8 vCPUs (AMD EPYC, Intel Xeon).", "r²SCAN+rVV10 single point of a molecule in the DFT code, with a search for lower electronic states, 2 runs (2 to 17 atoms): 18 to 75 s each on 8 vCPUs (AMD EPYC, Intel Xeon).", "search for the step's paths with the learned potential PET-MAD and D3(BJ), 2 runs (138 atoms): 5,611 to 6,400 s each on 16 vCPUs (AMD EPYC).", "first guesses at the step's saddles with the learned potential PET-MAD and D3(BJ), 2 runs (138 atoms): 479 to 630 s each on 16 vCPUs (AMD EPYC).", "searches for saddles and their ends with a learned potential, and not DFT, 5 runs (138 atoms): 5 to 413 s each on one shared H100.", "turning groups about their bonds, with no energies: 2 s on 4 vCPUs (Intel Xeon).", "checks of the proposed structures with the learned potential PET-MAD and D3(BJ) (138 atoms): 678 s on 8 vCPUs (AMD EPYC).", "r²SCAN+rVV10 search for saddles and their ends in the DFT code, with the learned potential PET-MAD choosing the steps, 3 runs (138 atoms): 2,091 to 4,425 s each on 32 vCPUs (AMD EPYC).", "anneals by molecular dynamics, and relaxations with a learned potential, and not DFT, 2 runs (121 to 138 atoms): 51 to 63 s each on one shared H100.", "rev-vdW-DF2 single point, with a search for lower electronic states, 2 runs (136 to 138 atoms): 206 to 242 s each on 16 vCPUs (Intel Xeon).", "optB88-vdW single point, with a search for lower electronic states, 2 runs (136 to 138 atoms): 125 to 328 s each on 16 vCPUs (AMD EPYC, Intel Xeon).", "HSE06-D3(BJ) single point, with a search for lower electronic states, 2 runs (136 to 138 atoms): 2,229 to 6,342 s each on 16 vCPUs (Intel Xeon).", "rev-vdW-DF2 single point of a molecule in the DFT code, with a search for lower electronic states, 2 runs (2 to 17 atoms): 10 to 91 s each on 8 vCPUs (AMD EPYC, Intel Xeon).", "optB88-vdW single point of a molecule in the DFT code, with a search for lower electronic states, 2 runs (2 to 17 atoms): 10 to 147 s each on 8 vCPUs (AMD EPYC, Intel Xeon).", "HSE06-D3(BJ) single point of a molecule in the DFT code, with a search for lower electronic states, 2 runs (2 to 17 atoms): 9 to 141 s each on 8 vCPUs (AMD EPYC, Intel Xeon).", "rev-vdW-DF2 single points on 3 structures in the DFT code, with a search for lower electronic states (138 atoms): 268 s on 16 vCPUs (AMD EPYC).", "optB88-vdW single points on 3 structures in the DFT code, with a search for lower electronic states (138 atoms): 261 s on 16 vCPUs (AMD EPYC).", "HSE06-D3(BJ) single points on 3 structures in the DFT code, with a search for lower electronic states (138 atoms): 6,981 s on 16 vCPUs (AMD EPYC).", "rev-vdW-DF2 single points on 7 structures in the DFT code, with a search for lower electronic states (138 atoms): 1,002 s on 16 vCPUs (Intel Xeon).", "optB88-vdW single points on 7 structures in the DFT code, with a search for lower electronic states (138 atoms): 2,360 s on 16 vCPUs (Intel Xeon).", "HSE06-D3(BJ) single points on 7 structures in the DFT code, with a search for lower electronic states (138 atoms): 21,385 s on 16 vCPUs (Intel Xeon).", "r²SCAN+rVV10 force constants by finite differences in the DFT code, 13 runs (121 to 138 atoms): 156 to 4,340 s each on 16 vCPUs (AMD EPYC, Intel Xeon).", "r²SCAN+rVV10 force constants by finite differences in the DFT code, 2 runs (2 to 17 atoms): 25 to 677 s each on 8 vCPUs (AMD EPYC, Intel Xeon)."]}